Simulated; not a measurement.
{"material": "amorphous Ti₀.₉Al₀.₁O₁.₉₅ on Ge", "family": "amorphous insulators on silicon, germanium and other cubic channels", "design": {"channel": "Ge", "host": "Ti", "guest": "Al", "share": 0.1, "nitrogen": 0}, "what": "one periodic stack of amorphous Ti₀.₉Al₀.₁O₁.₉₅ and Ge(001), with two interfaces", "formula": "Al4Ti39Ge88O100", "method": "A stack is periodic, with two abrupt interfaces on Ge(001), and has no native oxide, interlayer, hydrogen or fixed charge. The insulator has just enough extra anions to take the electrons of the faces' cut bonds. The insulator was melted and quenched between the faces by the learned potential PET-MAD, with every mass set to 25 u, under restraints that keep the channel whole, its back bonds free of anions, the anions apart and the film unpolarised. Then r²SCAN relaxed it for up to about eight steps at one k-point, with the channel's inner planes held, and lined up the two sides by the potentials at their atoms. The insulator's edges are medians over 6 cells of the glass alone, which PET-MAD quenched and r²SCAN relaxed. They are from PBE0 with 1/ε∞ of exact exchange, in one snapshot of PET-MAD's zero-point and 300 K vibrations. The channel's edges are HSE06's at r²SCAN's lattice, with the valence edge raised as spin–orbit coupling raises r²SCAN's. The code is our DFT code, but for the channel's lattice and spin–orbit shift and the glass's ε∞, which are VASP's.", "check_against_measurements": {"summary": "This method failed its check, against internal photoemission from one group on 12 channels and photoemission from seven groups on silicon. Between channels, a change in the insulator's conduction edge over the channel's valence edge was 0.68 eV off (root mean square), where 0.5 was allowed and predicting no change gives 0.70. A change of insulator was 0.69 eV off for electrons, against 0.64, and 0.87 for holes, against 0.92. Without silica, both were about twice as far off as predicting no change. Against internal photoemission, the conduction edges of insulators other than silica lay 0.5 eV too low on silicon, on average, and 0.5 eV too high on germanium. Barriers for holes were 0.7 eV too high on average, and Al₂O₃'s and HfO₂'s on silicon 0.9 to 2.3 eV too high. Nine of the alloy channels weren't compared, SiGe among them. The channel's gap, which the barrier for electrons subtracts, is unchecked, as are the density, the permittivity and the bonds.", "properties": {}}, "caveats": ["The potential feels no long-range field, and it sets where the ions near the interface end up, and so the interface's dipole. Melting eight pairs again in r²SCAN moved their mean barriers by up to 0.7 eV, and the standard errors leave that out.", "A stack has a gap if r²SCAN gives it over 0.3 eV at its one k-point. The others are averaged in, and the mean is unsound if they are the majority.", "By our own rule, a cell is partly crystallised if its cations' strongest Bragg peak is over half a perfect crystal's. Glassy ones have 0.15 to 0.4 of it, and some lie between.", "The hybrid's gaps of these glasses can miss those of real films by about 2 eV either way. Silica's is 9.9 eV against a measured 8.9 (Afanas'ev and Stesmans, 2000)."], "this_stack": {"electron_barrier_ev": 1.319, "hole_barrier_ev": 2.817, "r2scan_gap_at_one_k_point_ev": 0.496}, "mean_of_all_stacks": {"electron_barrier_ev": 1.096, "hole_barrier_ev": 3.04, "percent_with_a_gap": 100.0}, "partly_crystallised": false, "strongest_bragg_peak_of_the_cations": 0.192, "mean_atom_of_the_channel_faces": {"bonds_to_insulator_anions": 2.188, "bonds_to_insulator_cations": 0.125, "bonds_along_the_face": 0.0, "share_with_under_four_bonds": 0.062}, "largest_force_left_ev_angstrom": 0.081, "quench_ps": 14.1, "structure_from_learned_potential": {"lattice_angstrom": [[11.361, 0.0, 0.0], [0.0, 11.361, 0.0], [0.0, 0.0, 31.688]], "sites_fractional": [["Ge", 0.9579, 0.9689, 0.454], ["Ge", 0.2613, 0.2756, 0.4422], ["Ge", 0.0323, 0.5336, 0.4483], ["Ge", 0.2728, 0.7786, 0.4517], ["Ge", 0.5055, 0.0134, 0.4448], ["Ge", 0.7285, 0.2279, 0.4484], ["Ge", 0.469, 0.4853, 0.4475], ["Ge", 0.7553, 0.7578, 0.4386], ["Ge", 0.1279, 0.3936, 0.3987], ["Ge", 0.3702, 0.1272, 0.402], ["Ge", 0.1178, 0.8772, 0.4087], ["Ge", 0.366, 0.6302, 0.4036], ["Ge", 0.6257, 0.3805, 0.406], ["Ge", 0.877, 0.1244, 0.4052], ["Ge", 0.6232, 0.8835, 0.3998], ["Ge", 0.8811, 0.6202, 0.4017], ["Ge", 0.0031, 0.2515, 0.3603], ["Ge", 0.2431, 0.9993, 0.3605], ["Ge", 0.0028, 0.7515, 0.3594], ["Ge", 0.2551, 0.5066, 0.3553], ["Ge", 0.5011, 0.2524, 0.3598], ["Ge", 0.7535, 0.0045, 0.3579], ["Ge", 0.4999, 0.7502, 0.3594], ["Ge", 0.7493, 0.5009, 0.3591], ["Ge", 0.125, 0.125, 0.3137], ["Ge", 0.375, 0.375, 0.3137], ["Ge", 0.125, 0.625, 0.3137], ["Ge", 0.375, 0.875, 0.3137], ["Ge", 0.625, 0.125, 0.3137], ["Ge", 0.875, 0.375, 0.3137], ["Ge", 0.625, 0.625, 0.3137], ["Ge", 0.875, 0.875, 0.3137], ["Ge", 0.0, 0.0, 0.2689], ["Ge", 0.25, 0.25, 0.2689], ["Ge", 0.0, 0.5, 0.2689], ["Ge", 0.25, 0.75, 0.2689], ["Ge", 0.5, 0.0, 0.2689], ["Ge", 0.75, 0.25, 0.2689], ["Ge", 0.5, 0.5, 0.2689], ["Ge", 0.75, 0.75, 0.2689], ["Ge", 0.125, 0.375, 0.2241], ["Ge", 0.375, 0.125, 0.2241], ["Ge", 0.125, 0.875, 0.2241], ["Ge", 0.375, 0.625, 0.2241], ["Ge", 0.625, 0.375, 0.2241], ["Ge", 0.875, 0.125, 0.2241], ["Ge", 0.625, 0.875, 0.2241], ["Ge", 0.875, 0.625, 0.2241], ["Ge", 0.0, 0.25, 0.1793], ["Ge", 0.25, 0.0, 0.1793], ["Ge", 0.0, 0.75, 0.1793], ["Ge", 0.25, 0.5, 0.1793], ["Ge", 0.5, 0.25, 0.1793], ["Ge", 0.75, 0.0, 0.1793], ["Ge", 0.5, 0.75, 0.1793], ["Ge", 0.75, 0.5, 0.1793], ["Ge", 0.125, 0.125, 0.1344], ["Ge", 0.375, 0.375, 0.1344], ["Ge", 0.125, 0.625, 0.1344], ["Ge", 0.375, 0.875, 0.1344], ["Ge", 0.625, 0.125, 0.1344], ["Ge", 0.875, 0.375, 0.1344], ["Ge", 0.625, 0.625, 0.1344], ["Ge", 0.875, 0.875, 0.1344], ["Ge", 0.0063, 0.9928, 0.0906], ["Ge", 0.2488, 0.2519, 0.086], ["Ge", 0.9984, 0.4977, 0.0883], ["Ge", 0.2551, 0.744, 0.0913], ["Ge", 0.5022, 0.0026, 0.0875], ["Ge", 0.7567, 0.248, 0.088], ["Ge", 0.5068, 0.4956, 0.0883], ["Ge", 0.7534, 0.7487, 0.0881], ["Ge", 0.1124, 0.3708, 0.0411], ["Ge", 0.3881, 0.1373, 0.0402], ["Ge", 0.1259, 0.8602, 0.0474], ["Ge", 0.38, 0.6225, 0.0472], ["Ge", 0.6418, 0.3828, 0.0413], ["Ge", 0.8854, 0.1151, 0.047], ["Ge", 0.6268, 0.8714, 0.0442], ["Ge", 0.8873, 0.631, 0.0417], ["Ge", 0.9923, 0.2335, 0.9941], ["Ge", 0.271, 0.9757, 0.0105], ["Ge", 0.0406, 0.7184, 0.9948], ["Ge", 0.2451, 0.5065, 0.0052], ["Ge", 0.5548, 0.2339, 0.9938], ["Ge", 0.7705, 0.9815, 0.003], ["Ge", 0.4949, 0.7516, 0.0004], ["Ge", 0.7396, 0.5402, 0.994], ["Ti", 0.2744, 0.5202, 0.6918], ["Ti", 0.7449, 0.1764, 0.9366], ["O", 0.1559, 0.6161, 0.9807], ["O", 0.5809, 0.1487, 0.8577], ["Ti", 0.5897, 0.6379, 0.9197], ["Ti", 0.6959, 0.4947, 0.5954], ["O", 0.3588, 0.2473, 0.5441], ["O", 0.043, 0.0606, 0.811], ["O", 0.1306, 0.634, 0.8463], ["Ti", 0.9168, 0.6424, 0.8007], ["O", 0.7556, 0.7166, 0.7974], ["O", 0.3679, 0.3725, 0.4704], ["O", 0.4746, 0.3706, 0.8039], ["O", 0.3382, 0.7034, 0.806], ["O", 0.0088, 0.9929, 0.9096], ["O", 0.1193, 0.1612, 0.875], ["Ti", 0.3791, 0.4093, 0.9157], ["Ti", 0.5248, 0.4498, 0.6896], ["O", 0.396, 0.8486, 0.7303], ["O", 0.7179, 0.7636, 0.7034], ["O", 0.2732, 0.7846, 0.5071], ["O", 0.2483, 0.686, 0.7164], ["O", 0.1768, 0.1666, 0.6796], ["Ti", 0.904, 0.8912, 0.93], ["Ti", 0.9931, 0.4728, 0.7299], ["O", 0.3675, 0.1728, 0.6306], ["Ti", 0.1229, 0.4808, 0.8579], ["Ti", 0.4297, 0.1185, 0.8752], ["O", 0.7695, 0.5661, 0.9371], ["O", 0.9751, 0.2461, 0.5456], ["O", 0.8095, 0.1502, 0.8811], ["O", 0.5327, 0.7843, 0.5319], ["O", 0.9611, 0.7541, 0.6656], ["Ti", 0.7074, 0.6468, 0.7464], ["Ti", 0.1666, 0.4706, 0.5892], ["O", 0.6118, 0.6285, 0.9849], ["O", 0.7155, 0.9506, 0.8292], ["O", 0.5474, 0.3056, 0.7209], ["O", 0.9997, 0.7744, 0.7962], ["O", 0.0412, 0.572, 0.5926], ["O", 0.1862, 0.8924, 0.8211], ["Ti", 0.4058, 0.5892, 0.6113], ["Ti", 0.3878, 0.8771, 0.6204], ["O", 0.9858, 0.0161, 0.5054], ["Ti", 0.606, 0.3503, 0.775], ["O", 0.8696, 0.6028, 0.7423], ["O", 0.6638, 0.6754, 0.4718], ["O", 0.2507, 0.4677, 0.8923], ["O", 0.4805, 0.5332, 0.5009], ["Al", 0.4146, 0.3896, 0.5318], ["O", 0.8528, 0.8569, 0.4655], ["O", 0.9269, 0.1963, 0.6549], ["Ti", 0.388, 0.6822, 0.7557], ["Ti", 0.0786, 0.1945, 0.6364], ["O", 0.8644, 0.6019, 0.8529], ["O", 0.2971, 0.7874, 0.8914], ["O", 0.6344, 0.5021, 0.7361], ["Ti", 0.6008, 0.6342, 0.524], ["O", 0.4421, 0.5912, 0.6701], ["O", 0.4731, 0.9913, 0.9099], ["O", 0.7303, 0.5635, 0.5427], ["O", 0.4871, 0.0155, 0.4998], ["Ti", 0.2055, 0.0505, 0.8372], ["O", 0.6685, 0.1242, 0.9932], ["O", 0.8661, 0.259, 0.9596], ["O", 0.8377, 0.8071, 0.8874], ["O", 0.4855, 0.7534, 0.9429], ["O", 0.011, 0.5012, 0.9056], ["Ti", 0.7978, 0.1142, 0.64], ["Ti", 0.9546, 0.0937, 0.5554], ["O", 0.8242, 0.9633, 0.6555], ["O", 0.2184, 0.9727, 0.958], ["O", 0.3798, 0.5172, 0.7455], ["O", 0.9825, 0.3218, 0.8472], ["Ti", 0.5612, 0.8478, 0.7101], ["O", 0.1501, 0.437, 0.5315], ["O", 0.3635, 0.3809, 0.6772], ["Ti", 0.3286, 0.2141, 0.6879], ["O", 0.7536, 0.2208, 0.5021], ["O", 0.8567, 0.1812, 0.8063], ["O", 0.2073, 0.4007, 0.8157], ["O", 0.4352, 0.102, 0.7063], ["O", 0.1559, 0.46, 0.723], ["O", 0.3415, 0.4261, 0.9716], ["O", 0.607, 0.2695, 0.9412], ["Ti", 0.9462, 0.6109, 0.6367], ["O", 0.9916, 0.4942, 0.7933], ["O", 0.2685, 0.0197, 0.8899], ["O", 0.6246, 0.7159, 0.8733], ["Ti", 0.414, 0.8768, 0.5192], ["Ti", 0.8877, 0.3442, 0.7983], ["Al", 0.7289, 0.8013, 0.8462], ["Ti", 0.2495, 0.8466, 0.7069], ["O", 0.3419, 0.4781, 0.5724], ["O", 0.4043, 0.8669, 0.4529], ["O", 0.1564, 0.2256, 0.4787], ["O", 0.971, 0.4972, 0.6739], ["O", 0.5509, 0.7143, 0.7508], ["O", 0.5481, 0.5872, 0.5838], ["O", 0.5673, 0.3572, 0.5396], ["O", 0.9928, 0.7375, 0.9409], ["Ti", 0.3578, 0.891, 0.9264], ["Ti", 0.6765, 0.2521, 0.5534], ["O", 0.6403, 0.1824, 0.7765], ["O", 0.1043, 0.1764, 0.9635], ["O", 0.3816, 0.9701, 0.5716], ["O", 0.1264, 0.3344, 0.6135], ["O", 0.6731, 0.1534, 0.6725], ["O", 0.3461, 0.1113, 0.8234], ["Ti", 0.9092, 0.6146, 0.9067], ["O", 0.6011, 0.4334, 0.6438], ["O", 0.7592, 0.3471, 0.589], ["O", 0.7805, 0.009, 0.9453], ["O", 0.5038, 0.5122, 0.906], ["O", 0.2598, 0.8961, 0.6532], ["Ti", 0.8608, 0.8515, 0.6927], ["Al", 0.1397, 0.0739, 0.9236], ["Ti", 0.0395, 0.9227, 0.7782], ["O", 0.8852, 0.8702, 0.99], ["O", 0.0648, 0.0764, 0.5963], ["Ti", 0.4183, 0.1406, 0.5789], ["O", 0.7932, 0.5898, 0.6245], ["O", 0.6241, 0.9738, 0.7309], ["O", 0.2384, 0.5556, 0.637], ["O", 0.5159, 0.8706, 0.6547], ["Ti", 0.3233, 0.3821, 0.7789], ["O", 0.5766, 0.1485, 0.5795], ["O", 0.1497, 0.9321, 0.7371], ["Ti", 0.7092, 0.1067, 0.8283], ["Ti", 0.9641, 0.1644, 0.8544], ["O", 0.917, 0.923, 0.7392], ["O", 0.7405, 0.3979, 0.804], ["Ti", 0.5849, 0.135, 0.7197], ["O", 0.9621, 0.4073, 0.4727], ["Al", 0.2316, 0.7537, 0.843], ["O", 0.385, 0.2525, 0.9018], ["O", 0.8093, 0.1009, 0.5809], ["O", 0.9243, 0.3366, 0.7413], ["Ti", 0.06, 0.3281, 0.5085], ["O", 0.3, 0.2621, 0.7459], ["O", 0.3647, 0.737, 0.5965], ["O", 0.6066, 0.1373, 0.4372], ["O", 0.3813, 0.8743, 0.9911]]}, "structure_after_r2scan": {"lattice_angstrom": [[11.361, 0.0, 0.0], [0.0, 11.361, 0.0], [0.0, 0.0, 31.688]], "sites_fractional": [["Ge", 0.9549, 0.9671, 0.4552], ["Ge", 0.2502, 0.2787, 0.4379], ["Ge", 0.0366, 0.5465, 0.4549], ["Ge", 0.2739, 0.7801, 0.4522], ["Ge", 0.4993, 0.0184, 0.4475], ["Ge", 0.7254, 0.2307, 0.45], ["Ge", 0.4655, 0.4809, 0.4472], ["Ge", 0.7531, 0.7573, 0.4389], ["Ge", 0.1126, 0.4033, 0.3978], ["Ge", 0.3666, 0.1284, 0.4005], ["Ge", 0.1157, 0.8752, 0.4097], ["Ge", 0.3689, 0.6327, 0.4046], ["Ge", 0.6239, 0.381, 0.4062], ["Ge", 0.8764, 0.1265, 0.4072], ["Ge", 0.6198, 0.8863, 0.4002], ["Ge", 0.8829, 0.6151, 0.4023], ["Ge", 0.0016, 0.2514, 0.3601], ["Ge", 0.2419, 0.9963, 0.3603], ["Ge", 0.0004, 0.7495, 0.3599], ["Ge", 0.2544, 0.5063, 0.3567], ["Ge", 0.5012, 0.2526, 0.3599], ["Ge", 0.7536, 0.0054, 0.3591], ["Ge", 0.5004, 0.7512, 0.3592], ["Ge", 0.749, 0.5008, 0.3592], ["Ge", 0.125, 0.125, 0.3137], ["Ge", 0.375, 0.375, 0.3137], ["Ge", 0.125, 0.625, 0.3137], ["Ge", 0.375, 0.875, 0.3137], ["Ge", 0.625, 0.125, 0.3137], ["Ge", 0.875, 0.375, 0.3137], ["Ge", 0.625, 0.625, 0.3137], ["Ge", 0.875, 0.875, 0.3137], ["Ge", 0.0, 0.0, 0.2689], ["Ge", 0.25, 0.25, 0.2689], ["Ge", 0.0, 0.5, 0.2689], ["Ge", 0.25, 0.75, 0.2689], ["Ge", 0.5, 0.0, 0.2689], ["Ge", 0.75, 0.25, 0.2689], ["Ge", 0.5, 0.5, 0.2689], ["Ge", 0.75, 0.75, 0.2689], ["Ge", 0.125, 0.375, 0.2241], ["Ge", 0.375, 0.125, 0.2241], ["Ge", 0.125, 0.875, 0.2241], ["Ge", 0.375, 0.625, 0.2241], ["Ge", 0.625, 0.375, 0.2241], ["Ge", 0.875, 0.125, 0.2241], ["Ge", 0.625, 0.875, 0.2241], ["Ge", 0.875, 0.625, 0.2241], ["Ge", 0.0, 0.25, 0.1793], ["Ge", 0.25, 0.0, 0.1793], ["Ge", 0.0, 0.75, 0.1793], ["Ge", 0.25, 0.5, 0.1793], ["Ge", 0.5, 0.25, 0.1793], ["Ge", 0.75, 0.0, 0.1793], ["Ge", 0.5, 0.75, 0.1793], ["Ge", 0.75, 0.5, 0.1793], ["Ge", 0.125, 0.125, 0.1344], ["Ge", 0.375, 0.375, 0.1344], ["Ge", 0.125, 0.625, 0.1344], ["Ge", 0.375, 0.875, 0.1344], ["Ge", 0.625, 0.125, 0.1344], ["Ge", 0.875, 0.375, 0.1344], ["Ge", 0.625, 0.625, 0.1344], ["Ge", 0.875, 0.875, 0.1344], ["Ge", 0.0069, 0.9926, 0.0919], ["Ge", 0.2484, 0.2519, 0.0866], ["Ge", 0.9987, 0.495, 0.0896], ["Ge", 0.2534, 0.7445, 0.0918], ["Ge", 0.502, 0.0019, 0.0882], ["Ge", 0.7551, 0.2478, 0.089], ["Ge", 0.5046, 0.4955, 0.0892], ["Ge", 0.7522, 0.7473, 0.0895], ["Ge", 0.1093, 0.368, 0.0417], ["Ge", 0.3836, 0.1338, 0.0407], ["Ge", 0.1202, 0.8581, 0.0478], ["Ge", 0.3747, 0.6192, 0.0477], ["Ge", 0.6345, 0.3773, 0.0423], ["Ge", 0.8816, 0.1118, 0.049], ["Ge", 0.6243, 0.8675, 0.0454], ["Ge", 0.8794, 0.6224, 0.0447], ["Ge", 0.9893, 0.2261, 0.997], ["Ge", 0.2708, 0.9698, 0.0135], ["Ge", 0.0176, 0.7208, 0.9981], ["Ge", 0.2314, 0.5116, 0.0065], ["Ge", 0.5529, 0.2252, 0.9966], ["Ge", 0.7724, 0.9739, 0.0066], ["Ge", 0.4921, 0.7471, 0.003], ["Ge", 0.7328, 0.5307, 0.9978], ["Ti", 0.267, 0.5259, 0.6931], ["Ti", 0.7427, 0.1681, 0.9397], ["O", 0.1405, 0.6224, 0.9842], ["O", 0.5654, 0.1483, 0.8582], ["Ti", 0.5816, 0.6282, 0.9226], ["Ti", 0.6917, 0.4926, 0.5941], ["O", 0.3824, 0.2601, 0.5409], ["O", 0.0297, 0.0523, 0.8133], ["O", 0.1267, 0.624, 0.8494], ["Ti", 0.9047, 0.6366, 0.8046], ["O", 0.7449, 0.7107, 0.8014], ["O", 0.3595, 0.3721, 0.461], ["O", 0.4677, 0.3689, 0.8051], ["O", 0.3305, 0.703, 0.8084], ["O", 0.0165, 0.9611, 0.9169], ["O", 0.0972, 0.1455, 0.88], ["Ti", 0.3692, 0.4009, 0.9181], ["Ti", 0.5207, 0.4551, 0.6901], ["O", 0.3891, 0.854, 0.7335], ["O", 0.7086, 0.7632, 0.7054], ["O", 0.2769, 0.7813, 0.508], ["O", 0.2442, 0.6904, 0.7181], ["O", 0.1849, 0.1626, 0.6784], ["Ti", 0.8943, 0.8777, 0.9305], ["Ti", 0.9802, 0.4746, 0.7302], ["O", 0.3735, 0.1841, 0.6268], ["Ti", 0.1155, 0.4694, 0.857], ["Ti", 0.4159, 0.1118, 0.8777], ["O", 0.7641, 0.5379, 0.9413], ["O", 0.9771, 0.2463, 0.5462], ["O", 0.7996, 0.139, 0.8823], ["O", 0.5305, 0.7881, 0.5321], ["O", 0.9553, 0.748, 0.6695], ["Ti", 0.6979, 0.6476, 0.7488], ["Ti", 0.165, 0.4765, 0.5919], ["O", 0.6126, 0.6278, 0.9866], ["O", 0.6849, 0.948, 0.8279], ["O", 0.5452, 0.3078, 0.7204], ["O", 0.9941, 0.7624, 0.7983], ["O", 0.0364, 0.5726, 0.5952], ["O", 0.1735, 0.8849, 0.8256], ["Ti", 0.4069, 0.6012, 0.6142], ["Ti", 0.382, 0.8867, 0.6224], ["O", 0.9831, 0.0141, 0.5072], ["Ti", 0.598, 0.3509, 0.7753], ["O", 0.8577, 0.6012, 0.7451], ["O", 0.6559, 0.6754, 0.4707], ["O", 0.2473, 0.4519, 0.8897], ["O", 0.4847, 0.5166, 0.5027], ["Al", 0.4359, 0.4043, 0.5428], ["O", 0.8476, 0.857, 0.4666], ["O", 0.9353, 0.1939, 0.6596], ["Ti", 0.381, 0.6847, 0.7579], ["Ti", 0.0827, 0.1959, 0.6374], ["O", 0.8641, 0.6025, 0.8596], ["O", 0.2899, 0.7797, 0.8944], ["O", 0.6229, 0.5051, 0.7385], ["Ti", 0.5975, 0.6368, 0.5236], ["O", 0.4408, 0.6, 0.673], ["O", 0.4681, 0.9825, 0.9103], ["O", 0.7273, 0.5708, 0.5424], ["O", 0.4808, 0.0227, 0.5029], ["Ti", 0.1907, 0.0429, 0.8409], ["O", 0.666, 0.1165, 0.9963], ["O", 0.8645, 0.2513, 0.9615], ["O", 0.8239, 0.8313, 0.8836], ["O", 0.4777, 0.7439, 0.9456], ["O", 0.013, 0.4715, 0.9078], ["Ti", 0.8071, 0.1139, 0.6431], ["Ti", 0.9585, 0.0949, 0.5565], ["O", 0.8272, 0.9616, 0.6573], ["O", 0.222, 0.9636, 0.9608], ["O", 0.369, 0.5192, 0.7472], ["O", 0.9753, 0.3145, 0.846], ["Ti", 0.5533, 0.8499, 0.7118], ["O", 0.1543, 0.4379, 0.5351], ["O", 0.3617, 0.3895, 0.6766], ["Ti", 0.3337, 0.2201, 0.6851], ["O", 0.7437, 0.2413, 0.5045], ["O", 0.8418, 0.1762, 0.8067], ["O", 0.1952, 0.3929, 0.8132], ["O", 0.4362, 0.1053, 0.7033], ["O", 0.1426, 0.4677, 0.7215], ["O", 0.3244, 0.4287, 0.972], ["O", 0.6055, 0.2601, 0.944], ["Ti", 0.9344, 0.6106, 0.6375], ["O", 0.979, 0.4901, 0.7954], ["O", 0.2606, 0.0156, 0.8927], ["O", 0.6192, 0.7089, 0.8773], ["Ti", 0.4102, 0.8796, 0.5208], ["Ti", 0.8785, 0.3375, 0.7975], ["Al", 0.7109, 0.8027, 0.8474], ["Ti", 0.2448, 0.8509, 0.7088], ["O", 0.3436, 0.4832, 0.5784], ["O", 0.399, 0.8777, 0.455], ["O", 0.1573, 0.2299, 0.4788], ["O", 0.9469, 0.4939, 0.675], ["O", 0.5432, 0.7188, 0.7539], ["O", 0.5433, 0.5966, 0.5839], ["O", 0.584, 0.3771, 0.5583], ["O", 0.9666, 0.7158, 0.9426], ["Ti", 0.3548, 0.8829, 0.929], ["Ti", 0.6928, 0.255, 0.5596], ["O", 0.6292, 0.1831, 0.7768], ["O", 0.1008, 0.159, 0.969], ["O", 0.3802, 0.9761, 0.5729], ["O", 0.1279, 0.3401, 0.6173], ["O", 0.6814, 0.157, 0.674], ["O", 0.3274, 0.1113, 0.8266], ["Ti", 0.9075, 0.5804, 0.9125], ["O", 0.602, 0.4428, 0.6453], ["O", 0.7777, 0.3543, 0.5932], ["O", 0.7825, 0.0038, 0.9495], ["O", 0.4963, 0.502, 0.9095], ["O", 0.2539, 0.9035, 0.6554], ["Ti", 0.8535, 0.8463, 0.6948], ["Al", 0.1335, 0.0598, 0.9278], ["Ti", 0.0298, 0.9131, 0.7811], ["O", 0.8803, 0.8553, 0.9926], ["O", 0.0702, 0.0794, 0.5968], ["Ti", 0.4272, 0.1452, 0.5758], ["O", 0.7841, 0.6008, 0.6227], ["O", 0.6196, 0.9762, 0.7313], ["O", 0.2352, 0.5676, 0.6391], ["O", 0.5103, 0.8727, 0.6564], ["Ti", 0.3186, 0.3805, 0.779], ["O", 0.5846, 0.1495, 0.5804], ["O", 0.1411, 0.9273, 0.7407], ["Ti", 0.6916, 0.1031, 0.8291], ["Ti", 0.949, 0.1594, 0.8544], ["O", 0.906, 0.9122, 0.7428], ["O", 0.7336, 0.397, 0.8043], ["Ti", 0.5845, 0.1373, 0.7192], ["O", 0.9646, 0.4171, 0.4778], ["Al", 0.2233, 0.7467, 0.8462], ["O", 0.3775, 0.2405, 0.9084], ["O", 0.8133, 0.1109, 0.5835], ["O", 0.9173, 0.3343, 0.7414], ["Ti", 0.064, 0.3314, 0.5098], ["O", 0.3007, 0.2664, 0.7434], ["O", 0.3595, 0.7471, 0.5984], ["O", 0.614, 0.1275, 0.4406], ["O", 0.3848, 0.8726, 0.9941]]}, "definitions": "The barrier for holes is the channel's valence edge less the insulator's, and that for electrons is the insulator's conduction edge less the channel's. By our own rule, the glass's valence edge passes over one filled level for every 20 anions, which in oxides usually puts it 0.2 to 0.7 eV under the highest, and with nitrogen can put it further. Its conduction edge passes over up to as many empty levels that are spread over fewer than ten atoms.", "run_times": ["r²SCAN and HSE06 on the channel's crystal in our DFT code (8 atoms): 44 s on 16 vCPUs (Intel Xeon).", "melt, quench and vibrations of the glass with PET-MAD, 6 runs (106 atoms): 2,330 to 3,290 s each on 4 vCPUs (AMD EPYC).", "r²SCAN relaxation of the glass in our DFT code, 6 runs (106 atoms): 191 to 702 s each on 16 vCPUs (AMD EPYC, Intel Xeon).", "levels of the glass in our DFT code, once with HSE06 and twice with dielectric-dependent PBE0, 6 runs (106 atoms): 245 to 395 s each on 16 vCPUs (AMD EPYC).", "melt and quench of the insulator on the channel with PET-MAD, 10 runs (231 atoms): 935 to 1,271 s each on 16 vCPUs (AMD EPYC).", "r²SCAN relaxation of the stack in our DFT code, 10 runs (231 atoms): 268 to 1,085 s each on 16 vCPUs (AMD EPYC, Intel Xeon)."]}